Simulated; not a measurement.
{"subject": "Segregation of Ti in place of Ni to the Σ5 (310)[001] symmetric tilt boundary of NiAl (CsCl type)", "series": ["Guests in place of Ni at the Σ5 (310)[001] symmetric tilt boundary of NiAl (CsCl type), in which the guest changes", "Ti in place of Ni at the grain boundaries of NiAl (CsCl type), in which the boundary changes"], "method": "Plane-wave PAW r²SCAN, at a cutoff of 480 eV, with no spin–orbit coupling, zero-point energy or entropy. The periodic cell has 168 sites and one guest for every 0.78 nm² of the boundary, 8.6 Å from its images. Its size is fixed, and its second boundary, whose atoms are held, is 13.1 Å away. The learned potential PET-MAD proposed forms at the boundary from 33 starts. r²SCAN relaxed 4 of those forms, mostly the likeliest to be lowest. The perfect crystal, in a cell of 128 sites, was searched likewise. Throughout, the perfect crystal included, the guest replaces one Ni atom. It may prefer another sort of site, which isn't compared here. A guest beside a vacancy wasn't tried, and a large one may lie lower there. Relaxations ran to 0.015 eV/Å, looser than the program's default, on 5 k-points with a Gaussian smearing of 0.25 eV. Each energy is a single point on 28 k-points, at a smearing of 0.15 eV, with a search for lower electronic states, extrapolated to no smearing. In those the program solves a few k-points and interpolates to the rest, which isn't its default, and the search's trials take a coarser mesh. The other cells' meshes are about as dense. The other methods are such single points on r²SCAN's lowest structures, scaled to their own volume of NiAl: PBEsol (360 eV, lengths × 0.9993) and RPBE (360 eV, lengths × 1.0186). Neighbours are an element's atoms up to 1.25 times as far as its nearest. A Bader charge is left out where the program warned that the basins are ill-defined. A segregation energy is a form's energy less that of the guest's lowest form in the perfect crystal, so a negative one means that the boundary binds it. Whether the guest would dissolve or precipitate isn't tested.", "known_errors": "In our tests on 6 cases in conducting compounds, twice the area moved the lowest segregation energy by 0.03 eV on average (3% of the mean size, and at most 0.05 eV), and the change in the work of separation by 0.02 eV on average (2% of the mean size, and at most 0.03 eV). Harder searches on other potentials found a form over 0.05 eV lower, in the bulk or at the boundary, in 1 of 20 random cases, and on the faces in 1 of 20. The wider cells were of NiAl, RuAl and TiN, the searches were in those, ZrN and TaN, and neither had a silicide or an antisite.", "lab_check": "Too few measurements could be compared to pass or fail our segregation energies in conducting compounds. Against the only one, a loosely measured free energy in NiAl, r²SCAN bound the guest too strongly, by 438% of the measured size.", "clean_boundary": {"method": "r²SCAN", "crystal": "CsCl type", "sigma": 5, "disorientation_deg": 36.87, "energy_J_m2": 1.22, "excess_volume_A": 0.39, "work_of_separation_J_m2": 3.52, "roomiest_hole_radius_A": 2.18, "roomiest_hole_radius_in_the_bulk_A": 1.6, "repeat_in_coincidence_cells": 1, "found_by": "A search of 664 trials on interatomic potentials, ranked by the learned PET-MAD, varied the grains' slide, the boundary's number of atoms and its repeat, at the crystal's composition. r²SCAN relaxed the lowest candidates, and this is the lowest of those that ended soundly, or the simplest that ties with it."}, "in_the_perfect_crystal": [{"form": "in place of Ni", "r²SCAN": {"site_without_the_guest": {"neighbours": "8 Al at a mean 2.48 Å and 6 Ni at a mean 2.86 Å", "Voronoi_volume_A3": 11.7}, "guest_to_neighbours_A": {"Al": [2.6, 2.6, 2.6, 2.6, 2.6, 2.6, 2.6, 2.6], "Ni": [2.83, 2.83, 2.83, 2.83, 2.84, 2.84]}, "guest_Voronoi_volume_A3": 12.9, "largest_move_of_the_host_A": 0.12, "guest_Bader_charge_e": 0.86, "guest_Hirshfeld_moment_muB": 0.91}, "PBEsol": {"guest_Hirshfeld_moment_muB": 0.0}, "RPBE": {"guest_Hirshfeld_moment_muB": 0.11}}], "at_the_boundary": [{"form": "in place of Ni, on the plane (the roomiest site)", "such_places_per_nm2": 3.86, "r²SCAN": {"site_without_the_guest": {"neighbours": "8 Al at a mean 2.55 Å and 6 Ni at a mean 3.01 Å", "Voronoi_volume_A3": 13.4}, "guest_off_that_site_A": 0.42, "guest_to_neighbours_A": {"Al": [2.64, 2.64, 2.64, 2.64, 2.85, 2.85, 2.85, 2.85], "Ni": [2.65, 2.65, 2.9, 2.9, 3.21, 3.21]}, "guest_Voronoi_volume_A3": 14.9, "largest_move_of_the_host_A": 0.25, "guest_Hirshfeld_moment_muB": 0.52, "segregation_energy_eV": -1.66}, "PBEsol": {"guest_Hirshfeld_moment_muB": 0.0}, "RPBE": {"guest_Hirshfeld_moment_muB": 0.0}}, {"form": "in place of Ni, 1.2 Å from the plane", "such_places_per_nm2": 7.71, "r²SCAN": {"site_without_the_guest": {"neighbours": "5 Ni at a mean 2.71 Å and 6 Al at a mean 2.48 Å", "Voronoi_volume_A3": 12.6}, "guest_off_that_site_A": 0.58, "guest_to_neighbours_A": {"Ni": [2.22, 2.66], "Al": [2.65, 2.65, 2.81, 2.81, 2.83, 2.84, 3.15, 3.15]}, "guest_Voronoi_volume_A3": 14.8, "largest_move_of_the_host_A": 0.4, "guest_Hirshfeld_moment_muB": 0.0, "segregation_energy_eV": -1.48}}, {"form": "in place of Ni, 2.0 Å from the plane", "such_places_per_nm2": 7.71, "r²SCAN": {"site_without_the_guest": {"neighbours": "8 Al at a mean 2.51 Å and 5 Ni at a mean 2.86 Å", "Voronoi_volume_A3": 12.3}, "guest_off_that_site_A": 0.45, "guest_to_neighbours_A": {"Al": [2.57, 2.57, 2.66, 2.66, 2.72, 2.72, 2.79, 2.79], "Ni": [2.69, 2.9, 2.9, 3.01, 3.22]}, "guest_Voronoi_volume_A3": 14.7, "largest_move_of_the_host_A": 0.34, "guest_Hirshfeld_moment_muB": 0.87, "segregation_energy_eV": -0.64}}, {"form": "in place of Ni, 3.0 Å from the plane (the tightest site)", "such_places_per_nm2": 7.71, "r²SCAN": {"site_without_the_guest": {"neighbours": "8 Al at a mean 2.47 Å and 6 Ni at a mean 2.89 Å", "Voronoi_volume_A3": 11.7}, "guest_off_that_site_A": 0.56, "guest_to_neighbours_A": {"Ni": [2.41, 2.89, 2.89, 2.97], "Al": [2.59, 2.59, 2.63, 2.63, 2.76, 2.76, 2.85, 2.85]}, "guest_Voronoi_volume_A3": 14.1, "largest_move_of_the_host_A": 0.81, "guest_Hirshfeld_moment_muB": 0.64, "segregation_energy_eV": -0.29}}], "lowest_form": {"segregation_energy_eV": {"r²SCAN": -1.66, "PBEsol": -1.54, "RPBE": -1.42}, "agreement": "The methods agree on the sign. In r²SCAN, PBEsol and RPBE the boundary binds the guest. They span 0.24 eV, or 14% of the largest."}, "cohesion": {"method": "The cell is parted at the weakest cut that was found for the clean boundary (others may be as weak) by 13 Å of vacuum, with a dipole correction, and relaxed. The change in the work of separation is the guest's energy on the faces less that in its lowest form at the boundary (Rice and Wang's measure), so a positive one strengthens it and a negative one embrittles it. This is ideal brittle parting, with no plasticity, and it matters only as far as the guest gathers there. r²SCAN relaxed 4 of the potential's forms on the faces.", "lab_check": "Too few measurements could be compared to pass or fail our changes to cohesion in conducting compounds. r²SCAN had the right sign for 0 of 2 guests that mechanical tests find to strengthen NiAl's boundaries, or for 2 of 2 with the guest left where the cut finds it. No other compound was checked.", "doubts": ["Some of these results are doubtful; see the notes after them."], "with_the_guest_in_its_lowest_form_on_or_just_under_either_face": {"form": "in place of Ni, 0.3 Å beyond the outermost plane of a face that ends in Al and Ni", "r²SCAN": {"site_without_the_guest": {"neighbours": "4 Al at a mean 2.39 Å and 4 Ni at a mean 2.79 Å"}, "guest_off_that_site_A": 0.58, "guest_to_neighbours_A": {"Ni": [2.54, 2.88, 2.89], "Al": [2.66, 2.66, 2.85, 2.85]}, "largest_move_of_the_host_A": 0.06, "guest_Bader_charge_e": 0.99, "guest_Hirshfeld_moment_muB": 1.41, "change_in_work_function_eV": -0.36, "segregation_energy_eV": -1.82}, "PBEsol": {"guest_Hirshfeld_moment_muB": 0.47}, "RPBE": {"guest_Hirshfeld_moment_muB": 1.01}, "change_in_work_of_separation_eV_per_guest": {"r²SCAN": -0.15, "PBEsol": -0.05, "RPBE": 0.11}, "at_this_coverage": {"r²SCAN": {"J_m2": -0.03, "percent_of_the_clean_work": -0.9}}, "agreement": "The methods disagree on the sign. In r²SCAN it lowers the work of separation of the boundary. In RPBE it raises the work of separation of the boundary. In PBEsol the value is within 0.05 eV of zero. They span 0.26 eV, or 173% of the largest."}, "with_the_guest_left_where_that_cut_finds_it": {"form": "0.9 Å beyond the outermost plane of a face that ends in Al and Ni, with one Ni site left empty on the other face", "r²SCAN": {"site_without_the_guest": {"neighbours": "6 Al at a mean 2.41 Å and 4 Ni at a mean 2.81 Å"}, "guest_to_neighbours_A": {"Ni": [2.33, 2.33, 2.43, 2.43], "Al": [2.87, 2.87]}, "largest_move_of_the_host_A": 0.2, "guest_Bader_charge_e": 1.16, "guest_Hirshfeld_moment_muB": 0.5, "change_in_work_function_eV": -0.56, "segregation_energy_eV": -1.25}, "PBEsol": {"guest_Hirshfeld_moment_muB": 0.0}, "RPBE": {"guest_Hirshfeld_moment_muB": 0.0}, "change_in_work_of_separation_eV_per_guest": {"r²SCAN": 0.41, "PBEsol": 0.36, "RPBE": 0.62}, "at_this_coverage": {"r²SCAN": {"J_m2": 0.08, "percent_of_the_clean_work": 2.4}}, "agreement": "The methods agree on the sign. In r²SCAN, PBEsol and RPBE it raises the work of this parting, which isn't the easiest. They span 0.26 eV, or 42% of the largest."}, "notes_on_the_results": {"doubts": ["In r²SCAN, on the faces, the cell without the guest is magnetic, which may be an artefact."]}}, "structure": {"about": "The lowest form at the boundary, relaxed in r²SCAN, in Å, from the guest outwards. The boundary is normal to z.", "cell": [[8.591, 0.0, 0.0], [0.0, 9.056, 0.0], [0.0, 0.0, 26.144]], "atoms": "Ti 0.00 0.00 0.00; Al 1.52 0.57 -2.08; Al -1.52 0.57 -2.08; Al -1.52 0.57 2.08; Al 1.52 0.57 2.08; Ni 0.00 2.35 -1.21; Ni 0.00 2.35 1.21; Al -1.45 -2.10 -1.28; Al -1.44 -2.10 1.28; Al 1.44 -2.10 -1.28; Al 1.45 -2.10 1.28; Ni -2.88 -0.38 0.00; Ni 2.88 -0.38 0.00; Ni 0.00 -1.20 -2.98; Ni 0.00 -1.20 2.98; Ni -2.86 2.40 -1.18; Ni -2.85 2.40 1.19; Ni 2.86 2.40 -1.18; Ni 2.86 2.40 1.19; Ni 0.00 1.49 -3.82; Ni 0.00 1.50 3.82; Ni 2.91 -1.24 -3.05; Ni -2.91 -1.24 -3.05; Ni -2.91 -1.24 3.05; Ni 2.91 -1.24 3.05; Al -1.41 4.19 0.00; Al 1.41 4.19 0.00; Ni 0.00 -4.00 -2.01; Ni 0.00 -4.00 2.01; Al 1.44 3.29 -2.93; Al -1.44 3.29 -2.93; Al -1.44 3.29 2.93; Al 1.44 3.29 2.93; Al 4.30 0.56 -1.91; Al -4.30 0.56 1.91; Al -4.30 -2.13 -1.28; Al -4.29 -2.13 1.28; Al 1.43 -0.31 -4.78; Al -1.44 -0.31 -4.78; Al -1.43 -0.32 4.78; Al 1.43 -0.32 4.78; Ni 2.90 1.49 -3.82; Ni -2.91 1.49 -3.82; Ni -2.90 1.49 3.82; Ni 2.90 1.49 3.82; Al 1.43 -3.06 -3.86; Al -1.43 -3.06 -3.86; Al -1.43 -3.06 3.86; Al 1.43 -3.06 3.86; Ni -2.84 -4.00 -1.99; Ni 2.84 -4.00 -1.99; Ni -2.84 -4.00 1.99; Ni 2.84 -4.00 1.99; Al -4.29 4.21 0.00; Ni 0.00 -2.12 -5.67; Ni 0.00 -2.13 5.67; Al 4.30 3.30 -2.90; Al -4.29 3.30 2.91; Al 1.43 2.37 -5.63; Al -1.44 2.37 -5.63; Al -1.44 2.37 5.63; Al 1.43 2.37 5.63; Ni 0.00 4.18 -4.73; Ni 0.00 4.18 4.74; Al 4.29 -0.31 -4.80; Al 4.30 -0.31 4.80; Al 4.29 -3.09 -3.86; Al -4.30 -3.09 3.87; Ni 0.00 0.58 -6.57; Ni 0.00 0.58 6.57; Ni 2.87 -2.14 -5.69; Ni -2.87 -2.14 -5.69; Ni -2.87 -2.14 5.70; Ni 2.87 -2.14 5.70; Ni 2.86 4.18 -4.74; Ni -2.86 4.18 -4.74; Ni 2.86 4.18 4.74; Ni -2.86 4.18 4.74; Ni 2.86 0.58 -6.58; Ni -2.86 0.58 -6.58; Ni 2.86 0.58 6.58; Ni -2.86 0.58 6.58; Al 4.29 2.38 -5.65; Al 4.29 2.38 5.65; Al 1.43 -1.21 -7.49; Al -1.43 -1.21 -7.49; Al 1.43 -1.21 7.49; Al -1.43 -1.21 7.49; Al 1.43 -3.95 -6.55; Al -1.43 -3.95 -6.55; Al 1.43 -3.95 6.55; Al -1.43 -3.95 6.55; Ni 0.00 3.29 -7.42; Ni 0.00 3.29 7.42; Al 1.43 1.48 -8.36; Al -1.43 1.48 -8.36; Al 1.43 1.48 8.36; Al -1.43 1.48 8.36; Ni 2.86 3.29 -7.43; Ni 2.86 3.29 7.43; Ni -2.86 3.29 7.43; Ni -2.86 3.29 -7.43; Al 4.29 -1.21 -7.50; Al 4.29 -1.21 7.50; Al 4.29 -3.96 -6.55; Al 4.29 -3.95 6.56; Ni 0.00 -3.03 -8.35; Ni 0.00 -3.03 8.36; Ni 2.86 -3.03 -8.35; Ni 2.86 -3.03 8.35; Ni -2.86 -3.03 -8.35; Ni -2.86 -3.03 8.35; Ni 0.00 -0.30 9.34; Ni 0.00 -0.30 -9.34; Al 4.29 1.48 -8.36; Al 4.29 1.48 8.36; Ni 2.86 -0.30 -9.34; Ni 2.86 -0.30 9.34; Ni -2.86 -0.30 -9.34; Ni -2.86 -0.30 9.34; Al 1.43 4.21 -9.24; Al 1.43 4.21 9.24; Al -1.43 4.21 -9.24; Al -1.43 4.21 9.24; Ni 0.00 2.36 10.12; Ni 0.00 2.36 -10.12; Al 1.43 -2.13 -10.16; Al 1.43 -2.13 10.16; Al -1.43 -2.13 -10.16; Al -1.43 -2.13 10.16; Ni 2.86 2.36 10.12; Ni 2.86 2.36 -10.12; Ni -2.87 2.36 -10.12; Ni -2.87 2.36 10.12; Al 4.29 4.21 -9.24; Al 4.29 4.21 9.24; Al 4.29 -2.13 -10.16; Al 4.29 -2.13 10.16; Al 1.43 0.59 -11.22; Al 1.43 0.59 11.22; Al -1.44 0.59 -11.22; Al -1.44 0.59 11.22; Ni 0.00 -3.89 -11.08; Ni 0.00 -3.89 11.08; Ni 0.00 -1.27 -11.89; Ni 0.00 -1.27 11.89; Al 4.29 0.59 -11.22; Al 4.29 0.59 11.22; Ni 2.86 -3.89 -11.07; Ni 2.86 -3.89 11.07; Ni -2.87 -3.89 -11.07; Ni -2.87 -3.89 11.07; Ni 2.86 -1.27 -11.89; Ni 2.86 -1.27 11.89; Ni -2.87 -1.27 -11.89; Ni -2.87 -1.27 11.89; Al 1.43 3.30 -11.80; Al 1.43 3.30 11.80; Al -1.44 3.30 -11.80; Al -1.44 3.30 11.80; Al 4.29 3.30 -11.80; Al 4.29 3.30 11.80; Ni 0.00 1.60 13.07; Ni 2.86 1.60 13.07; Ni -2.87 1.60 13.07; Al 1.43 -3.07 13.07; Al -1.44 -3.07 13.07; Al 4.29 -3.07 13.07"}, "run_times": ["relaxations with the learned potential PET-MAD, which propose the guest's sites, 3 runs (128 to 168 atoms): 101 to 294 s each on 16 vCPUs (AMD EPYC, Intel Xeon).", "r²SCAN relaxation, 10 runs (128 to 168 atoms): 86 to 477 s each on 8 vCPUs (AMD EPYC).", "r²SCAN single point, with a search for lower electronic states, in the DFT code, 10 runs (128 to 168 atoms): 30 to 111 s each on one H200.", "PBEsol stresses of the perfect crystal, for its lattice, in the DFT code (2 atoms): 5 s on 16 vCPUs (AMD EPYC).", "PBEsol single point, with a search for lower electronic states, in the DFT code, 5 runs (128 to 168 atoms): 24 to 36 s each on one H200.", "PBEsol single point, with a search for lower electronic states, in the DFT code (128 atoms): 56 s on 16 vCPUs (AMD EPYC).", "RPBE stresses of the perfect crystal, for its lattice, in the DFT code (2 atoms): 7 s on 16 vCPUs (AMD EPYC).", "RPBE single point, with a search for lower electronic states, in the DFT code, 5 runs (128 to 168 atoms): 21 to 42 s each on one H200.", "RPBE single point, with a search for lower electronic states, in the DFT code (128 atoms): 88 s on 16 vCPUs (AMD EPYC).", "r²SCAN single point, with a search for lower electronic states, in the DFT code, 3 runs (168 atoms): 69 to 135 s each on one H100.", "r²SCAN relaxation, 5 runs (168 atoms): 19 to 56 s each on one H200.", "r²SCAN relaxation, 3 runs (168 atoms): 19 to 33 s each on one H100.", "PBEsol single point, with a search for lower electronic states, in the DFT code (168 atoms): 28 s on one H100.", "RPBE single point, with a search for lower electronic states, in the DFT code (168 atoms): 32 s on one H100."]}